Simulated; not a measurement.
{"material": "ZrO2 with Si on 6.25% of the cation sites, as a (111) film at +1% biaxial strain", "series": ["Fluorite oxides with 2 Si on cation sites, in a cell of 32 formula units, as a (111) film at +1% strain: the host changes", "ZrO2 with 2 Si on cation sites, in a cell of 32 formula units, as a (111) film: the strain changes", "ZrO2 with 2 X on cation sites, in a cell of 32 formula units, as a (111) film at +1% strain: the element X changes"], "method": "Plane-wave PAW DFT in our DFT code, with static nuclei, in a neutral periodic cell of 32 formula units, Zr30Si2O64. Structures were searched with the learned potential PET-MAD, which also proposed the steps, and relaxed on r²SCAN+rVV10's forces at the k-point (¼, ¼, ¼). Values in r²SCAN, PBEsol and LDA are each relaxed again in that functional, on its own lattice, and HSE06's are single points on the r²SCAN+rVV10 structures. Energies, gaps and charges are taken on four k-points that include Γ, after a search for lower electronic states, which also tries spin in the main method, and in the others if the gap is narrow. A gap is between the last filled and the first empty level there, a defect's included. The smooth cutoff is centred at 570 eV, or 510 eV in HSE06. The film is a bulk cell with no surfaces, whose plane is held at this strain from the same composition's stress-free polar phase (positive is tensile). It can stretch and shear out of that plane. The polar phase's long axis is a, its polar and spacer layers alternate along b, and its polar axis is c. Space groups are those of the pure oxides. The starting state was tested for a plateau by relaxing its atoms further, towards 0.001 eV/Å, and then its cell if they moved, and any fall of over 0.5 meV per formula unit was kept. The reversed states and any minimum on a route weren't tested so. The cations are in one fixed quasi-random arrangement. Coordinations are Hoppe's effective ones, with their weighted bond lengths. The dopants' and vacancies' sites aren't searched again in the reversed state, so it can differ in energy. Uniform reversal is a climbing elastic band on which the rows of anions along c are held in step, as is the ions' net shift along a and b. The atoms are otherwise free. A barrier is its top over the starting state. That top wasn't tested for a second unstable direction, so a lower way may lie beside it. The polarisation is half the charge that a reversal moves along c, by Berry phases. Those phases, and the images' and the reversed state's energies, are at (¼, ¼, ¼). The steepest slope is the field along c at which the band's own path would run downhill throughout. Nothing is relaxed in a field, so it only estimates the intrinsic coercive field. Real films switch by nuclei and moving walls, at lower fields. The free path holds no atoms, and its barrier depends on the cell's size. It was searched with PET-MAD, on which its way between the saddles rests. The other methods have only the saddle that is highest in the main one.", "known_errors": ["The checks against measurements give mean differences, for r²SCAN+rVV10 unless another method is named. Our marks were set beforehand. A value's is in brackets, and changes between compositions or stresses have to be within 50% of their size, with 80% going the right way.", "The polarisation by the tetragonal route, against spontaneous ones inferred from Y-doped HfO2 films: 12% off on 3 values (mark 20%). This met our marks.", "That polarisation, against √3 times the remanent one of (111) HfO2 films with Ce, Y or Zr: 2.1 times as large on 5 values (mark 20%); the changes are 46% off; 2 of 2 go the right way. This missed our marks. A remanent value counts only the part of a film that is polar and switches.", "The steepest slope of a uniform reversal's energy against its polarisation, on the route where it's least, against the coercive fields along c of (111) HfO2 films with Ce, Y or Zr: 7.7 times as large on 5 values (mark 50%). This missed our marks. Films switch by nuclei and moving walls.", "Barriers have no measured values. Other dopants weren't checked, nor the effects of vacancies or strain.", "VASP's r²SCAN+rVV10 differs by 4% on 22 barriers (of 74 meV per formula unit on average).", "In undoped crystals, on 24 barriers (of 106 meV per formula unit on average), the differences from the RPA are 5% for r²SCAN+rVV10, 7% for r²SCAN, 5% for PBEsol, 9% for LDA and 12% for HSE06.", "The free path is searched twice, the second time harder, and the lower sound one is kept. ", "Our DFT code warns that the Berry phases' mesh is coarse, but 2×2×4 k-points changed 15 polarisations by 0.3% at most.", "Another quasi-random arrangement of the dopants changed 48 uniform barriers by 11% on average, and 37 meV per formula unit at most."], "doubts": ["Some of these results are doubtful; see the notes after them."], "starting_state": {"r²SCAN+rVV10": {"a_b_c_A": [5.297, 5.08, 5.067], "angles_deg": [90.7, 91.2, 90.9], "volume_per_cation_site_A3": 34.07, "by_element": {"Si": {"coordination": 4.5, "bond_A": 1.718, "bader_charge_e": 3.3}, "Zr": {"coordination": 6.4, "bond_A": 2.134, "bader_charge_e": 2.69}, "O": {"coordination": 3.0, "bond_A": 2.083, "bader_charge_e": -1.36}}, "mean_anion_shifts_from_fluorite_A": {"tetragonal_along_a": 0.388, "polar_along_c": 0.207, "antipolar_along_c": 0.226}, "mean_stress_in_the_plane_GPa": 1.3}, "gap_eV": {"r²SCAN+rVV10": 4.29, "HSE06": 5.42}}, "uniform_reversal": {"by the tetragonal structure": {"motion": "The threefold oxygens go back through their fluorite sites, and the same layers end polar.", "barrier_meV_per_formula_unit": {"r²SCAN+rVV10": 27.5, "PBEsol": 30.5, "HSE06": 32.9}, "polarisation_uC_per_cm2": {"r²SCAN+rVV10": 40.9, "PBEsol": 42.2, "LDA": 44.8}, "steepest_slope_as_a_field_there_and_back_MV_per_cm": {"r²SCAN+rVV10": [13.3, 26.7], "PBEsol": [11.0, 22.8], "LDA": [10.6, 21.6]}, "reversed_state's_energy_meV_per_formula_unit": {"r²SCAN+rVV10": 13.1, "PBEsol": 15.8, "LDA": 16.8}, "r²SCAN+rVV10": {"band": "It began as a straight one by the undistorted tetragonal structure, since a band by way of the relaxed tetragonal minimum was higher.", "polarisation_normal_to_the_film_uC_per_cm2": 23.6, "anions'_mean_travel_against_the_cations_A": 0.442, "effective_charge_of_an_anion_over_that_travel_e": -1.96, "images": {"charge_switched_uC_per_cm2": [0.0, 4.5, 9.3, 14.5, 20.6, 26.1, 28.5, 29.0, 30.4, 33.0, 35.0, 37.1, 38.4, 38.7, 42.1, 46.2, 52.0, 58.2, 64.3, 69.7, 75.1, 78.9, 79.4, 81.7], "energy_meV_per_formula_unit": [0.0, 2.8, 8.1, 11.6, 11.7, 10.9, 19.6, 16.8, 18.2, 27.5, 22.3, 17.7, 17.2, 25.2, 3.1, 3.9, 10.2, 17.2, 18.7, 17.1, 15.3, 17.5, 19.0, 13.1], "largest_force_left_eV_per_A": 0.06}}, "top": {"r²SCAN+rVV10": {"a_b_c_A": [5.224, 5.096, 5.073], "angles_deg": [90.5, 92.0, 91.6], "volume_per_cation_site_A3": 33.72, "by_element": {"Si": {"coordination": 3.9, "bond_A": 1.668, "bader_charge_e": 3.29}, "Zr": {"coordination": 6.4, "bond_A": 2.142, "bader_charge_e": 2.69}, "O": {"coordination": 3.0, "bond_A": 2.083, "bader_charge_e": -1.36}}, "mean_anion_shifts_from_fluorite_A": {"tetragonal_along_a": 0.291, "polar_along_c": 0.027, "antipolar_along_c": 0.004}, "mean_stress_in_the_plane_GPa": 0.4}, "gap_eV": {"r²SCAN+rVV10": 4.47, "HSE06": 5.61}}}, "with the layers changing roles": {"motion": "The spacer layers turn polar as the polar ones turn into spacers. Halfway is the Pbcn structure, or the tetragonal one where the antipolar shift vanishes.", "barrier_meV_per_formula_unit": {"r²SCAN+rVV10": 20.6, "PBEsol": 18.6, "LDA": 13.8, "HSE06": 21.9}, "polarisation_uC_per_cm2": {"r²SCAN+rVV10": 38.2, "PBEsol": 39.3, "LDA": 42.0}, "steepest_slope_as_a_field_there_and_back_MV_per_cm": {"r²SCAN+rVV10": [7.6, 21.4], "PBEsol": [7.0, 17.5], "LDA": [6.1, 17.6]}, "reversed_state's_energy_meV_per_formula_unit": {"r²SCAN+rVV10": 0.0, "PBEsol": 0.0, "LDA": 0.0}, "antipolar_shift_near_halfway_A": {"r²SCAN+rVV10": 0.01, "PBEsol": 0.02, "LDA": 0.02}, "r²SCAN+rVV10": {"note": "A structure on the way lies below both polar states, so they're only metastable against it.", "polarisation_normal_to_the_film_uC_per_cm2": 22.0, "anions'_mean_travel_against_the_cations_A": 0.415, "effective_charge_of_an_anion_over_that_travel_e": -1.96, "images": {"charge_switched_uC_per_cm2": [0.0, 4.3, 8.9, 14.1, 22.9, 30.7, 31.8, 38.4, 37.7, 38.1, 39.6, 45.8, 52.7, 58.7, 65.3, 70.3, 73.8, 76.4], "energy_meV_per_formula_unit": [0.0, 3.0, 8.4, 12.0, 11.8, 8.8, 14.6, -4.4, -5.1, -5.0, -4.7, 0.1, 6.4, 10.8, 13.5, 20.5, 6.7, 0.0], "largest_force_left_eV_per_A": 0.08}}, "top": {"r²SCAN+rVV10": {"a_b_c_A": [5.325, 5.06, 5.06], "angles_deg": [91.0, 90.9, 90.8], "volume_per_cation_site_A3": 34.07, "by_element": {"Si": {"coordination": 4.7, "bond_A": 1.768, "bader_charge_e": 3.29}, "Zr": {"coordination": 6.2, "bond_A": 2.129, "bader_charge_e": 2.69}, "O": {"coordination": 3.0, "bond_A": 2.087, "bader_charge_e": -1.36}}, "mean_anion_shifts_from_fluorite_A": {"tetragonal_along_a": 0.398, "polar_along_c": -0.179, "antipolar_along_c": 0.231}, "mean_stress_in_the_plane_GPa": 2.2}, "gap_eV": {"r²SCAN+rVV10": 4.38, "HSE06": 5.51}}}, "across the cation planes": {"motion": "The threefold oxygens go on through a plane of cations, by the Pbcm structure. That moves charge the opposite way to the other two routes.", "barrier_meV_per_formula_unit": {"r²SCAN+rVV10": 185.6, "LDA": 179.0, "HSE06": 214.4}, "polarisation_uC_per_cm2": {"r²SCAN+rVV10": 80.9, "LDA": 79.9}, "steepest_slope_as_a_field_there_and_back_MV_per_cm": {"r²SCAN+rVV10": [19.1, 21.8], "LDA": [15.7, 22.9]}, "reversed_state's_energy_meV_per_formula_unit": {"r²SCAN+rVV10": 2.7, "LDA": 3.4}, "r²SCAN+rVV10": {"polarisation_normal_to_the_film_uC_per_cm2": 46.7, "anions'_mean_travel_against_the_cations_A": 0.851, "effective_charge_of_an_anion_over_that_travel_e": -2.02, "images": {"charge_switched_uC_per_cm2": [0.0, 6.4, 14.1, 24.7, 37.8, 51.3, 65.3, 80.7, 102.5, 120.4, 134.3, 144.3, 154.0, 161.9], "energy_meV_per_formula_unit": [0.0, 8.2, 36.7, 75.8, 113.3, 151.1, 176.1, 185.4, 170.8, 131.6, 89.3, 47.4, 13.2, 2.7], "largest_force_left_eV_per_A": 0.06}}, "top": {"r²SCAN+rVV10": {"a_b_c_A": [5.353, 4.99, 5.059], "angles_deg": [91.9, 90.6, 91.2], "volume_per_cation_site_A3": 33.76, "by_element": {"Si": {"coordination": 3.9, "bond_A": 1.67, "bader_charge_e": 3.28}, "Zr": {"coordination": 6.0, "bond_A": 2.131, "bader_charge_e": 2.67}, "O": {"coordination": 2.8, "bond_A": 2.063, "bader_charge_e": -1.36}}, "mean_anion_shifts_from_fluorite_A": {"tetragonal_along_a": 0.373, "polar_along_c": 0.629, "antipolar_along_c": 0.63}, "mean_stress_in_the_plane_GPa": 4.3}, "gap_eV": {"r²SCAN+rVV10": 4.33, "HSE06": 5.4}}}}, "easiest_uniform_route": {"r²SCAN+rVV10": "with the layers changing roles", "LDA": "with the layers changing roles", "HSE06": "with the layers changing roles"}, "lowest_free_path_found": {"search": "PET-MAD relaxed 14 paths, towards 3 reversed states. The one that was kept, by its r²SCAN+rVV10 top, began as the route with the layers changing roles, taken as a moving front. It has 3 high summits in PET-MAD, of which r²SCAN+rVV10 refined 2.", "barrier_meV_per_formula_unit": {"r²SCAN+rVV10": 4.0, "PBEsol": 6.7, "LDA": 4.6, "HSE06": 5.7}, "PET-MAD": {"deepest_well_on_the_way_under_both_polar_states_meV_per_formula_unit": 28}, "r²SCAN+rVV10": {"barrier_eV_per_cell": 0.13, "barrier_over_the_lowest_uniform_one": 0.19, "rows_of_oxygen_at_the_top": {"under a fifth of the way": 10, "on their way": 6, "over four fifths of the way": 0}}, "top": {"r²SCAN+rVV10": {"a_b_c_A": [5.276, 5.083, 5.078], "angles_deg": [90.6, 91.3, 91.1], "volume_per_cation_site_A3": 34.03, "by_element": {"Si": {"coordination": 4.4, "bond_A": 1.704, "bader_charge_e": 3.3}, "Zr": {"coordination": 6.2, "bond_A": 2.129, "bader_charge_e": 2.69}, "O": {"coordination": 2.9, "bond_A": 2.076, "bader_charge_e": -1.36}}, "mean_anion_shifts_from_fluorite_A": {"tetragonal_along_a": 0.359, "polar_along_c": 0.149, "antipolar_along_c": 0.138}, "mean_stress_in_the_plane_GPa": 1.1}, "gap_eV": {"r²SCAN+rVV10": 4.44, "HSE06": 5.58}}}, "changes": {"from": "ZrO2 with Si on 6.25% of the cation sites, as a (111) film at 0% biaxial strain", "the barrier to uniform reversal with the layers changing roles, in meV per formula unit": {"r²SCAN+rVV10": 6.6, "PBEsol": 5.0, "LDA": 2.6, "HSE06": 6.7, "methods_agree_on_the_sign": "yes among these, but the polar phase isn't kept in r²SCAN"}, "the barrier to uniform reversal across the cation planes, in meV per formula unit": {"r²SCAN+rVV10": 13.3, "LDA": 13.7, "HSE06": 12.4, "methods_agree_on_the_sign": "yes among these, but the polar phase isn't kept in r²SCAN, and there is no value in PBEsol"}, "the barrier on the lowest free path found, in meV per formula unit": {"r²SCAN+rVV10": -0.5, "PBEsol": -0.8, "LDA": -1.2, "HSE06": 0.3, "methods_agree_on_the_sign": "too close to tell among these, but the polar phase isn't kept in r²SCAN", "note": "The other case's record lists a doubt on this."}, "the polarisation that reverses across the cation planes, in μC/cm²": {"r²SCAN+rVV10": 1.3, "LDA": 1.5, "methods_agree_on_the_sign": "yes among these, but the polar phase isn't kept in r²SCAN, and there is no value in PBEsol"}}, "r²SCAN+rVV10_structure_at_the_top_with_the_layers_changing_roles": {"cell_A": [[10.65, -0.079, -0.103], [-0.068, 10.12, -0.103], [-0.068, -0.079, 10.119]], "fractional_positions": {"Si": "0.0270 0.0105 0.0171; 0.2280 0.5148 0.2756", "Zr": "0.0207 0.9961 0.5352; 0.9806 0.2441 0.2636; 0.9881 0.2608 0.7726; 0.0123 0.4927 0.0313; 0.0151 0.5084 0.5174; 0.9771 0.7662 0.2771; 0.9922 0.7707 0.7955; 0.2211 0.9940 0.2662; 0.2389 0.9977 0.7829; 0.2556 0.2680 0.0334; 0.2615 0.2602 0.5089; 0.2369 0.4882 0.7688; 0.2567 0.7380 0.0132; 0.2618 0.7568 0.5259; 0.5068 0.0032 0.0230; 0.5115 0.9892 0.5308; 0.4889 0.2527 0.2783; 0.4818 0.2611 0.7730; 0.5131 0.4946 0.0291; 0.5175 0.4956 0.5230; 0.4777 0.7512 0.2758; 0.4889 0.7580 0.7789; 0.7234 0.9877 0.2813; 0.7352 0.9985 0.7785; 0.7587 0.2508 0.0197; 0.7686 0.2557 0.5240; 0.7396 0.4935 0.2769; 0.7381 0.4926 0.7768; 0.7581 0.7528 0.0233; 0.7695 0.7609 0.5364", "O": "0.1671 0.0954 0.0952; 0.0798 0.1172 0.3757; 0.1796 0.1045 0.6206; 0.0629 0.0959 0.8702; 0.0968 0.3473 0.1390; 0.1743 0.3963 0.3803; 0.1078 0.3632 0.6379; 0.1386 0.3634 0.8939; 0.1780 0.5928 0.1379; 0.0818 0.6110 0.3605; 0.1795 0.6023 0.6161; 0.0940 0.6194 0.8915; 0.0603 0.8998 0.1508; 0.1375 0.8654 0.4006; 0.1162 0.8602 0.6589; 0.1427 0.8765 0.9178; 0.4164 0.1575 0.1083; 0.3211 0.1438 0.3524; 0.4265 0.1508 0.6075; 0.3242 0.1550 0.8656; 0.3363 0.4084 0.1676; 0.4124 0.3663 0.4114; 0.3588 0.3909 0.6447; 0.3872 0.3936 0.8994; 0.4271 0.6553 0.0957; 0.3218 0.6241 0.3545; 0.4320 0.6570 0.6017; 0.3304 0.6487 0.8486; 0.3264 0.8685 0.1595; 0.3885 0.8756 0.4079; 0.3620 0.8897 0.6581; 0.3894 0.8839 0.9084; 0.6731 0.0979 0.1068; 0.5668 0.0920 0.3605; 0.6823 0.0917 0.6019; 0.5714 0.1007 0.8540; 0.6021 0.3612 0.1539; 0.6540 0.3629 0.4035; 0.6110 0.3609 0.6546; 0.6388 0.3625 0.9050; 0.6773 0.5966 0.1111; 0.5733 0.5921 0.3512; 0.6832 0.5978 0.6102; 0.5818 0.6025 0.8629; 0.5802 0.8726 0.1578; 0.6379 0.8518 0.4084; 0.6144 0.8602 0.6583; 0.6427 0.8677 0.9079; 0.9298 0.1235 0.0927; 0.8200 0.1504 0.3481; 0.9295 0.1532 0.6049; 0.8193 0.1653 0.8447; 0.8533 0.3757 0.1491; 0.9060 0.3805 0.3977; 0.8607 0.3912 0.6503; 0.8918 0.3966 0.8986; 0.9241 0.6427 0.1158; 0.8318 0.6435 0.3749; 0.9364 0.6591 0.6182; 0.8332 0.6600 0.8571; 0.8217 0.8549 0.1784; 0.8887 0.8941 0.4147; 0.8677 0.8933 0.6706; 0.9087 0.9052 0.9347"}}, "notes_on_the_results": {"doubts": ["The cell that is listed as the polar phase is strongly distorted, and lies 26% of the way to the tetragonal phase. The other energies count from it.", "In r²SCAN, the polar phase distorted past our own limits for counting it as that phase, or changed its variant. It ended 0.27 Å rms from the pure polar phase, with 4 atoms over 0.7 Å from its sites, and 30% of the way to the Pbcn phase.", "In PBEsol, the reversed state of the route across the cation planes distorted past our own limits for counting it as that phase, or changed its variant. It ended 0.26 Å rms from the pure polar phase, with 4 atoms over 0.7 Å from its sites, and 27% of the way to the Pbcn phase.", "In PET-MAD the free path passes through a structure 28 meV per formula unit below both polar states. The barrier that is given counts from the start, and the climb out of that structure is larger."]}, "run_times": ["tighter r²SCAN+rVV10 relaxations of the phases in our DFT code, 7 runs (96 atoms): 50 to 234 s each on 8 vCPUs (AMD EPYC, Intel Xeon).", "one route's r²SCAN+rVV10 relaxations and elastic bands in our DFT code, with starts and steps from PET-MAD, 4 runs (96 atoms): 2,089 to 3,711 s each on 8 vCPUs (AMD EPYC, Intel Xeon).", "a search for paths with PET-MAD, and its r²SCAN+rVV10 saddles in our DFT code, 2 runs (96 atoms): 1,273 to 1,992 s each on 16 vCPUs (Intel Xeon).", "r²SCAN+rVV10 single points in our DFT code, with a search for lower electronic states and Bader charges (96 atoms): 995 s on 8 vCPUs (AMD EPYC).", "the phases, bands and saddle relaxed again in r²SCAN, in our DFT code, with steps from PET-MAD, 2 runs (96 atoms): 87 to 287 s each on 8 vCPUs (AMD EPYC, Intel Xeon).", "tighter r²SCAN relaxations of the phases in our DFT code, 2 runs (96 atoms): 33 to 246 s each on 8 vCPUs (AMD EPYC, Intel Xeon).", "r²SCAN single points in our DFT code, with a search for lower electronic states (96 atoms): 360 s on 8 vCPUs (Intel Xeon).", "the phases, bands and saddle relaxed again in PBEsol, in our DFT code, with steps from PET-MAD, 2 runs (96 atoms): 62 to 4,033 s each on 8 vCPUs (AMD EPYC).", "tighter PBEsol relaxations of the phases in our DFT code, 2 runs (96 atoms): 29 to 208 s each on 8 vCPUs (AMD EPYC, Intel Xeon).", "PBEsol single points in our DFT code, with a search for lower electronic states (96 atoms): 187 s on 8 vCPUs (AMD EPYC).", "the phases, bands and saddle relaxed again in LDA, in our DFT code, with steps from PET-MAD, 2 runs (96 atoms): 58 to 3,304 s each on 8 vCPUs (AMD EPYC, Intel Xeon).", "tighter LDA relaxations of the phases in our DFT code, 2 runs (96 atoms): 26 to 234 s each on 8 vCPUs (AMD EPYC, Intel Xeon).", "LDA single points in our DFT code, with a search for lower electronic states (96 atoms): 201 s on 8 vCPUs (AMD EPYC).", "HSE06 single points in our DFT code, with a search for lower electronic states (96 atoms): 2,697 s on 16 vCPUs (Intel Xeon).", "HSE06 single points in our DFT code, with a search for lower electronic states (96 atoms): 60 s on one H100.", "r²SCAN+rVV10 single points in our DFT code, with a search for lower electronic states and Berry phases (96 atoms): 3,624 s on 8 vCPUs (Intel Xeon).", "PBEsol single points in our DFT code, with a search for lower electronic states and Berry phases (96 atoms): 1,315 s on 8 vCPUs (Intel Xeon).", "LDA single points in our DFT code, with a search for lower electronic states and Berry phases (96 atoms): 929 s on 8 vCPUs (Intel Xeon)."]}